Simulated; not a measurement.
{"formula": "Zr2In5", "space_group": "P4/mbm", "property": "optical response and colour of a metal", "method": {"name": "r²SCAN", "program": "dft", "known_error": "In our tests on 21 metals, its reflectance near 633 nm missed the measured one by 4 percentage points in the median, but by 19 to 28 in copper, TiN and AuAl₂, and in an earlier test by 38 in VN."}, "notes": ["The spectrum is that of independent particles, without local fields or spin–orbit coupling. The free electrons' damping isn't calculated, but taken as 0.1 eV. The transitions between bands are smeared by 0.1 eV, and their lifetimes, which would smooth peaks and dips, are left out.", "A reflectance is a flat surface's at normal incidence, and the colour is that of its mirror reflection in daylight. They and ε are means over polarisations. The film is free-standing and has that mean ε, and the sunlight is AM1.5G. The sphere is far smaller than the wavelength, and a value for a range is a mean over photon energy.", "The lowest plasmon is taken as the first energy at which ε₁ rises through zero with an ε₂ under 2, or under 5 if that zero is sharp. The strongest peak of energy loss can lie far higher. Over 8 eV ε₁ often grazes zero, so the plasmon can be many eV wide, and another zero could have counted. Its energy hasn't been tested against measurement."], "values": {"unscreened_plasma_energy_of_free_electrons_eV": 3.11, "least_unscreened_plasma_energy_over_polarisations_eV": 1.96, "polarisation_of_plasmon_and_onset": "along c", "lowest_plasmon_eV": 13.27, "interband_onset_eV": null, "reflectance_percent": {"450 nm": 51, "550 nm": 53, "633 nm": 54, "650 nm": 55}, "permittivity_at_633_nm": {"ε1": 1.2, "ε2": 21}, "interband_ε2": {"0.5 eV": 57, "0.75 eV": 36, "1 eV": 39, "1.25 eV": 33, "1.5 eV": 31, "2 eV": 21, "3 eV": 17, "5 eV": 10}, "colour_CIELAB": {"L*": 78, "a*": 0, "b*": 2, "C*": 2}, "sunlight_absorbed_by_an_opaque_piece_percent": 42, "daylight_through_a_10_nm_film_percent": 22, "width_of_hyperbolic_range_eV": 0.0, "absorption_of_a_small_sphere_in_water_um2_per_um3": {"400 to 700 nm": 13, "700 to 1350 nm": 4.5}, "mean_interband_ε2_from_800_to_2500_nm": 37}, "structure": {"cell": {"a": 10.352, "c": 3.099}, "sites": [["Zr", "4g", 0.1804, 0.6804, 0], ["In", "2c", 0, 0.5, 0.5], ["In", "8j", 0.0612, 0.2086, 0.5]], "relaxed_in": "r²SCAN", "starting_structure": "a calculated one, made by putting other elements into a structure from the Materials Project or the Crystallography Open Database and relaxing it with the learned potential PET-OMat"}, "ground_state": {"method": "r²SCAN", "program": "dft", "energy_above_hull_meV_per_atom": 0, "magnetic_order": "none"}, "notes_on_the_results": {"notes": ["The free electrons' plasma energy is 3.11 eV (2.0 across c and 4.6 along c). The plasmon is given for light polarised along c, where the crystal conducts best. That polarisation's ε₁ first rises through zero at 1.24 eV, but with an ε₂ of 18 that is too damped to count as a plasmon. The lowest zero that is sharp, or has little loss, is the plasmon at 13.27 eV.", "For light polarised along c, the ε₂ of the transitions between bands is already over 1 at 0.3 eV, the lowest energy that is looked at, so no onset is given. A clear window, in which it stays under 1 just above the plasmon, is looked for only where the plasmon lies under 5 eV.", "At 633 nm, by axis, ε is −1.4 + 20i across c and 6.3 + 24i along c.", "The absorption of a small sphere of it in water has no strong, clear peak between 0.5 and 5 eV, but rises to 48 μm² per μm³ by 5 eV. The sphere's plasmon needs ε₁ near −3.5 and a small ε₂.", "From 0.3 eV, the lowest energy that is looked at, to 1.24 eV, ε₁ is negative for one polarisation and positive for another, and that is the widest of several such stretches. But to count as hyperbolic it has to be larger in size than ε₂ in both, and no such range is 0.05 eV wide. Within that stretch it comes nearest at 0.72 eV, where ε is 28 + 38i across c and −39 + 38i along c."]}, "run_times": {"this_property": ["r²SCAN single point with independent-particle optics (14 atoms, 180 k-points, 90-point k-mesh for the optics, 204 bands, k·p interpolation between the k-points): 2.0 min on 4 vCPUs (AMD EPYC)."]}}